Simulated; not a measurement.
{"fragment": "N2H4", "formula": "H4N2", "face": "Ir(211)", "about": "Part of a network of reactions for the thermal atomic layer deposition of Ir on itself. The slab was cut from the crystal at rev-vdW-DF2's lattice (a = 3.859 Å), and is 8.5 Å thick, with its lowest 50% of atoms held. It has (111) terraces three atoms wide, between (100) steps. In rev-vdW-DF2's tests of this slab with Cl, CO and an adatom, a finer k-mesh than the energies' moved an energy of adsorption by up to 0.008 eV (0.4%), a wider cell (where the site was the same) by 0.009 eV (0.5%), and more held layers by 0.02 eV (1.2%), where the percentages are of those energies' mean size.", "method": "Plane-wave PAW DFT. rev-vdW-DF2 made the structures and vibrations, from starts that learned potentials proposed, and r²SCAN+rVV10, optB88-vdW and RPBE are single points on those structures. optB88-vdW is close kin to rev-vdW-DF2, so their agreement shows little, and RPBE has no dispersion, so it binds large fragments too weakly. A star marks what is adsorbed. Each fragment is alone in its cell on a clean face, where a film that grows is crowded and rough. Energies are electronic, with no zero-point energy unless they say so. The slab is Ir72, with its lowest 36 atoms held, in a cell of 1.09 nm² by 25 Å, with a dipole correction. Its k-mesh is 2×2 shifted for structures and 3×3 shifted for energies, which are extrapolated from a Gaussian smearing of 0.2 eV. Each energy had a search for lower electronic states. rev-vdW-DF2's also tested for a magnet, and the other methods have spin only where it found one. Free molecules and solids were relaxed in rev-vdW-DF2 too, in cells and meshes of their own, and each method has one cutoff for them and the slab. Atoms count as bonded within 1.22 times the sum of their covalent radii plus 0.1 Å, and hollows of different stacking aren't told apart. Wavenumbers are with the slab held still, so by the reduced mass the stretch of a bond to one of its atoms is too low, by up to about half where that atom is much the lighter.", "search": "The learned potential PET-MAD relaxed 40 starts, which were made by docking it at random sites. It then tried 16 changes to the lowest. Another learned potential relaxed 96 more starts. DFT relaxed 5 of the proposed structures.", "known_errors": ["Against 9 binding energies of H, O and small molecules on Ru, Rh and Ir, derived from measurements, the mean absolute error was 0.33 eV (29% of the mean size) in rev-vdW-DF2, 0.49 (43%) in r²SCAN+rVV10, 0.33 (29%) in optB88-vdW and 0.29 (25%) in RPBE. In rev-vdW-DF2, all of them were too strong. RPBE's error is mostly that of NH₃ and two alkanes, which it binds too weakly or not at all. In rev-vdW-DF2, 7 differences between them of over 0.2 eV (0.61 on average) were 25% off, and 100% had the right sign. So rev-vdW-DF2 missed our pass mark (0.2 eV and 25%, with differences under 50% off and 85% right in sign). Trends between faces are barely tested. No measured case had a halogen, a precursor or a large ligand, or was on Mo or a compound.", "A random 75 early fragments were searched again, about three times as hard and from another seed. In rev-vdW-DF2 that found a state over 0.1 eV lower (3% of a mean formation energy) in 6 of them, by at most 0.8 eV. The larger ones among them had had about 50 to 65 starts on PET-MAD, where later ones have 112."], "adsorption_energy_eV": {"reaction": "N2H4(g) → N2H4*", "rev-vdW-DF2": -2.08, "r²SCAN+rVV10": -2.34, "optB88-vdW": -2.02, "RPBE": -1.23, "range": "1.11 eV, 58% of their mean size (0.32 eV without RPBE)", "signs": "agree"}, "formation_energy_eV": {"reaction": "2 NH3(g) → N2H4* + H2(g)", "rev-vdW-DF2": -0.18, "r²SCAN+rVV10": -0.29, "optB88-vdW": -0.13, "RPBE": 0.78, "range": "1.07 eV, 310% of their mean size (0.16 eV without RPBE)", "signs": "differ, but only by RPBE's"}, "desorption": {"about": "Whole, by detailed balance with an ideal gas, assuming that every collision sticks with no barrier, on 15 sites a nm². It may react sooner. The adsorbate's atoms vibrate harmonically on a rigid slab, with imaginary modes and those under 50 cm⁻¹ raised to that, which understates the entropy of what is loosely bound.", "°C": [200, 300, 400], "rev-vdW-DF2_zero_point_change_on_adsorbing_eV": 0.09, "free_energy_of_adsorption_at_10_Pa_eV": {"rev-vdW-DF2": [-0.78, -0.53, -0.27], "r²SCAN+rVV10": [-1.04, -0.79, -0.53], "optB88-vdW": [-0.72, -0.46, -0.21], "RPBE": [0.07, 0.32, 0.58]}, "log10_rate_constant_per_s": {"rev-vdW-DF2": [-4.2, -0.5, 2.0], "r²SCAN+rVV10": [-6.9, -2.8, 0.1], "optB88-vdW": [-3.5, 0.1, 2.5], "RPBE": [4.9, 7.0, 8.4], "range": [11.8, 9.8, 8.3], "range_without_RPBE": [3.4, 2.9, 2.4]}}, "in_rev-vdW-DF2": {"bonded": "N to 1 Ir (×2)", "bonds_to_the_slab_Å": {"N1–Ir(s)": [2.15], "N4–Ir(s)": [2.16]}, "own_bonds_Å": {"N1–H2": 1.03, "N1–H3": 1.03, "N1–N4": 1.47, "N4–H5": 1.03, "N4–H6": 1.04}, "bader_charge_e": 0.29, "bader_charges_e": {"N1": -0.66, "H2": 0.41, "H3": 0.4, "N4": -0.67, "H5": 0.39, "H6": 0.42}, "work_function_eV": {"clean": 5.53, "with_it": 3.93}, "d_band_centre_of_the_bonded_atoms_when_clean_eV": -1.9, "largest_move_of_a_slab_atom_Å": 0.08, "wavenumbers_cm-1": "51 150 187 337 415 568 614 843 1055 1079 1161 1319 1543 1559 3155 3290 3327 3404", "poses_and_their_eV_above_it_on_the_structures_mesh": [["N to 1 Ir (×2)", 0.0], ["N to 1 Ir", 0.31], ["N to 1 Ir", 0.36]], "structure_Å": "N1 0.00 0.00 1.97; H2 -0.53 -0.62 2.60; H3 0.91 0.23 2.39; N4 -0.80 1.21 1.76; H5 -1.22 1.56 2.64; H6 -0.16 1.93 1.37; Ir(s) 0.11 -0.95 0.04; Ir(s) -2.07 0.84 0.05"}, "run_times": ["a search for a fragment's poses with the learned potential PET-MAD (78 atoms): 273 s on 16 vCPUs (Intel Xeon).", "relaxations with a learned potential, and not DFT (78 atoms): 12 s on one shared H100.", "rev-vdW-DF2 relaxation of a slab, 6 runs (72 to 78 atoms): 37 to 765 s each on 16 vCPUs (AMD EPYC, Intel Xeon).", "rev-vdW-DF2 single point on a slab, with a search for lower electronic states, 3 runs (72 to 78 atoms): 23 to 822 s each on 16 vCPUs (AMD EPYC, Intel Xeon).", "r²SCAN+rVV10 single point on a slab, with a search for lower electronic states, 2 runs (72 to 78 atoms): 120 to 655 s each on 16 vCPUs (AMD EPYC, Intel Xeon).", "optB88-vdW single point on a slab, with a search for lower electronic states, 2 runs (72 to 78 atoms): 48 to 53 s each on 16 vCPUs (AMD EPYC).", "RPBE single point on a slab, with a search for lower electronic states, 2 runs (72 to 78 atoms): 37 to 48 s each on 16 vCPUs (AMD EPYC).", "rev-vdW-DF2 force constants of an adsorbate by finite differences in the DFT code (78 atoms): 869 s on 16 vCPUs (Intel Xeon)."]}